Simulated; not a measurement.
{"formula": "Ni2PdF8", "space_group": "C2/m", "property": "lattice thermal conductivity", "of": {"temperature_K": 600}, "method": {"name": "the phonons' Boltzmann equation with three-phonon, four-phonon and isotope scattering but none by spins, and wave-like tunnelling between branches, on forces from r²SCAN+U", "program": "The DFT code, phono3py 4.13 and FourPhonon 1.3, with our own scripts for the force constants", "known_error": "In our test of r²SCAN near 300 K on 7 crystals with such strongly damped phonons, it was typically a factor of 1.4 from the measured value, and mostly too low. None of those was a metal or a magnet, or held hydrogen."}, "notes": ["The crystal is taken as perfectly ordered, and any mixing of its elements on one kind of site, as in a solid solution, would usually lower the conductivity, and greatly if their masses differ widely.", "The conductivity is a mean over directions, for the perfect lattice as it is at 0 K, whether or not that survives to this temperature.", "The force constants were fitted to the forces in 64 randomly displaced supercells, with Born charges found by perturbation theory with PBEsol+U, on the crystal as relaxed in that, with a U of 6.2 eV on Ni.", "The forces are those of the antiferromagnetic state that was calculated, at 0 K. Heat that the spins carry is left out, and so is their scattering of phonons. That scattering would lower the lattice's part, above all where the spins are disordered. In our test at 300 K, MnF₂, MnO and MnTe, and NiO and Fe₂O₃ with a U, came out at 0.7 to 1.4 times their measured conductivities, but Cr₂O₃ at 3.4 times.", "The strongest bonds set the cubic forces' share, which says little of a loosely held atom.", "The carriers' medians are weighted by the heat that each mode carries, and that of the free path needn't be the product of the other two. These medians follow whichever modes still carry the heat, so more scattering can raise them.", "Branches are counted from the lowest at each wavevector.", "The phonons' mesh has 770 wavevectors, and a listed mode's share of the heat is that of all its equivalent wavevectors together. The modes nearest Γ also stand for the longer waves that the mesh misses, so their shares, and those of the lowest frequencies, depend on the mesh. The four-phonon rates are sampled at random, so the lifetime and share of a mode that is scattered mostly that way can be far off.", "Tunnelling between branches is in the conductivity, and is left out of the shares of the heat and of the medians.", "An element's sites are numbered in the order in which the structure lists them.", "The heat capacity and the diffusivity too are the vibrations' alone.", "Wavevectors q are in the reciprocal axes of the conventional cell.", "The remaining notes are on the crystal's structure and ground state.", "In our tests on five chlorides and bromides, the gap in r²SCAN with a U was up to 1.5 eV too narrow. We have tested no fluoride, whose gap may be several eV too narrow.", "r²SCAN+U can choose the wrong magnetic order, or give one to a crystal that really has none."], "caution": "Some of these results are doubtful; see the notes after them.", "values": {"conductivity_W_per_m_K": 2.5, "conductivity_by_axis_W_per_m_K": {"a": 2.3, "b": 3.1, "c": 2.2}, "isotopically_pure_conductivity_W_per_m_K": 2.5, "conductivity_in_100_nm_grains_W_per_m_K": 2.1, "conductivity_by_axis_within_one_100_nm_grain_W_per_m_K": {"a": 1.9, "b": 2.5, "c": 1.9}, "frequency_below_which_heat_is_carried_in_100_nm_grains_cm-1": {"50%": 62, "90%": 175}, "percent_of_heat_by_the_lowest_three_branches_in_100_nm_grains": 72, "lattice_thermal_diffusivity_mm2_per_s": 0.74, "isochoric_heat_capacity_MJ_per_m3_K": 3.39, "heat_carriers": {"median_free_path_nm": 13, "median_speed_km_per_s": 2.6, "median_lifetime_ps": 4.3, "percent_of_heat_capacity_that_carries_half_the_heat": 0.79}, "frequency_below_which_heat_is_carried_cm-1": {"50%": 54, "90%": 157}, "percent_of_heat_by_frequency_cm-1": {"0 to 25": 18, "25 to 50": 24, "50 to 75": 25, "75 to 100": 11, "100 to 125": 7, "125 to 150": 4, "150 to 175": 3, "175 to 200": 1, "200 to 225": 1, "225 to 250": 1, "over 250": 5}, "percent_of_heat_by_branch": {"1": 29, "2": 30, "3": 18, "4": 6, "5": 4, "6": 2, "7 to 33": 11}, "modes_that_carry_the_most_heat": [{"branch": 3, "at": "q = (0, 1/7, 0)", "equivalent_wavevectors": 2, "frequency_cm-1": 44, "speed_km_per_s": 6.0, "lifetime_ps": 9.9, "percent_of_heat": 2.7}, {"branch": 1, "at": "q = (0, 1/7, 0)", "equivalent_wavevectors": 2, "frequency_cm-1": 15, "speed_km_per_s": 2.1, "lifetime_ps": 73, "percent_of_heat": 2.5}, {"branch": 2, "at": "q = (0, 1/7, 0)", "equivalent_wavevectors": 2, "frequency_cm-1": 18, "speed_km_per_s": 2.6, "lifetime_ps": 49, "percent_of_heat": 2.4}, {"branch": 2, "at": "q = (1/5, 0, 0)", "equivalent_wavevectors": 2, "frequency_cm-1": 16, "speed_km_per_s": 2.2, "lifetime_ps": 59, "percent_of_heat": 2.3}, {"branch": 1, "at": "q = (0, 1/7, 1/11)", "equivalent_wavevectors": 4, "frequency_cm-1": 22, "speed_km_per_s": 2.8, "lifetime_ps": 23, "percent_of_heat": 2.3}, {"branch": 2, "at": "q = (0, 0, 1/11)", "equivalent_wavevectors": 2, "frequency_cm-1": 18, "speed_km_per_s": 2.5, "lifetime_ps": 48, "percent_of_heat": 2.3}, {"branch": 1, "at": "q = (0, 0, 1/11)", "equivalent_wavevectors": 2, "frequency_cm-1": 16, "speed_km_per_s": 2.9, "lifetime_ps": 33, "percent_of_heat": 2.2}, {"branch": 2, "at": "q = (1/5, 1/7, 0)", "equivalent_wavevectors": 4, "frequency_cm-1": 37, "speed_km_per_s": 3.6, "lifetime_ps": 12, "percent_of_heat": 2.0}], "heat_capacity_weighted_anharmonic_linewidth_percent_of_frequency": 7.3, "that_linewidth_without_four_phonon_scattering_percent": 4.8, "cubic_forces_at_classical_thermal_displacements_percent_of_harmonic": 24, "four_phonon_percent_of_heat_carrying_phonons_scattering": 26, "tunnelling_percent_of_conductivity": 19}, "structure": {"cell": {"a": 9.162, "b": 6.687, "c": 4.16, "beta": 91.95}, "sites": [["Ni", "4i", 0.3825, 0, 0.2304], ["Pd", "2a", 0, 0, 0], ["F", "4i", 0.1711, 0, 0.2784], ["F", "4i", 0.402, 0, 0.7376], ["F", "8j", 0.1042, 0.2025, 0.7701]], "relaxed_in": "r²SCAN+U (U = 2.4 eV on Ni)", "starting_structure": "a calculated one from the Alexandria database"}, "ground_state": {"method": "r²SCAN+U", "program": "dft", "energy_above_hull_meV_per_atom": 69, "magnetic_order": "antiferromagnetic"}, "notes_on_the_results": {"notes": ["The conductivity would be 37% higher without four-phonon scattering, and unchanged in the relaxation-time approximation.", "Our own correction for the longest sound waves, which phono3py's mesh samples poorly, gives 11% of the conductivity.", "The grains' walls are taken to scatter every phonon. The conductivity in grains includes 0.47 W/(m K) of tunnelling, which was calculated again with the walls' scattering added to the modes' widths. The values by axis within one grain include tunnelling.", "Tunnelling isn't calculated again for the mean values without four-phonon scattering and with one isotope of each element, but is held at 0.47 W/(m K).", "By the fitted force constants, the lowest optical mode at Γ is 77 cm⁻¹, with 98% of its kinetic energy on F (57% on F3 and 35% on F1); and the lowest mode of the waves that double the cell, at q = (0, 0, 1/2), is 32 cm⁻¹, with 99% of its kinetic energy on F (48% on F1 and 44% on F3). Under 40 cm⁻¹ the fit can be off by tens of cm⁻¹, and can hide a weak instability. A mode can be low because its atoms are heavy, so these shares needn't show which atom is held most loosely.", "At 600 K its phonons are strongly damped. Heat then also shifts their frequencies, which is left out, and can change the value by a third or more.", "A separate calculation of its harmonic spectrum, by frozen waves, found no imaginary mode at its own wavevectors."]}, "run_times": {"this_property": ["Drawing of randomly displaced supercells: 2 s on 4 vCPUs (AMD EPYC).", "r²SCAN+U single point, 68 runs (spin-polarised): from 26 s (66 atoms, 2×2×2 k-mesh) to 4.0 min (110 atoms, 18 k-points) on 16 vCPUs (Intel Xeon), summing to 1.7 h.", "PBEsol+U single point (22 atoms, 48 k-points, spin-polarised): 16 s on 4 vCPUs (Intel Xeon).", "PBEsol+U single point (22 atoms, 144 k-points, spin-polarised): 15 s on 16 vCPUs (Intel Xeon).", "PBEsol+U relaxation (22 atoms, 48 k-points, spin-polarised, 5 steps): 11 s on 16 vCPUs (Intel Xeon).", "PBEsol+U single point with band energies, 3 runs (22 atoms, 144 k-points, spin-polarised): from 23 s (bands at 8 k-points) to 49 s (bands at 88 k-points) on 16 vCPUs (Intel Xeon), summing to 1.9 min.", "PBEsol+U DFPT permittivity and Born charges with their ground state (22 atoms, 60 k-points, further k-points of its own for the field's response, spin-polarised): 1.9 min on 16 vCPUs (Intel Xeon).", "phono3py and FourPhonon, phonon Boltzmann transport with three-phonon scattering and randomly sampled four-phonon processes, after a fit of force constants to given forces (11 atoms, 770 three-phonon q-points): 3.3 min on 16 vCPUs (AMD EPYC).", "Together these used 29 vCPU-hours."]}}